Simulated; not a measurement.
{"formula": "CsScGeSe3", "space_group": "P2_1/m", "property": "refractive index and optical absorption", "method": {"name": "r²SCAN+rVV10 by independent particles, moved to HSE06's gap, without excitons, local fields, phonons or spin–orbit coupling", "program": "dft", "known_error": "In our tests on 54 crystals with direct gaps over 1.2 eV, it missed the refractive index measured below the gap by 3% on average, while Abbe numbers were about a quarter too high, and absorption near the edge was often only half the measured."}, "notes": ["The onsets share the error of HSE06's gap. In our tests on 150 semiconductors to which it gave 1 to 4 eV, HSE06 missed the measured gap by 0.3 eV on average, and was up to about 1 eV too narrow in ionic ones.", "The remaining notes are on the crystal's structure and ground state.", "The gap in r²SCAN+rVV10 is typically 20 to 30% too narrow, by our tests."], "values": {"refractive_index_at_long_wavelengths": 2.7, "electronic_permittivity": 7.29, "refractive_index_at_589_nm": 3.33, "refractive_index_at_589_nm_by_polarisation": {"at 30° from a": 2.63, "at 54° from c": 2.9, "along b": 4.25}, "birefringence_at_long_wavelengths": 0.505, "birefringence_at_589_nm": 1.623, "abbe_number": null, "onset_of_direct_absorption_at_1_per_μm_eV": 1.66, "onset_above_band_gap_eV": 0.13, "onset_of_direct_absorption_at_10_per_μm_eV": 2.28, "direct_absorption_at_589_nm_per_μm": 4.9, "efficiency_of_an_ideal_solar_cell_0.5_μm_thick_by_direct_absorption_percent": 26.6}, "structure": {"cell": {"a": 8.997, "b": 3.91, "c": 11.1, "beta": 113.91}, "sites": [["Cs", "2e", 0.2234, 0.25, 0.2698], ["Sc", "2e", 0.626, 0.25, 0.1526], ["Ge", "2e", 0.1278, 0.25, 0.559], ["Se", "2e", 0.1396, 0.25, 0.782], ["Se", "2e", 0.5976, 0.25, 0.9046], ["Se", "2e", 0.6695, 0.25, 0.4136]], "relaxed_in": "r²SCAN+rVV10", "starting_structure": "a calculated one from the Open Quantum Materials Database"}, "ground_state": {"method": "r²SCAN+rVV10", "program": "dft", "energy_above_hull_meV_per_atom": 11, "magnetic_order": "none"}, "notes_on_the_results": {"notes": ["Every transition is moved up by 0.33 eV, which makes the least direct gap 1.58 eV, as in HSE06. The band gap in HSE06 is 1.53 eV, and without phonons nothing is absorbed between the two.", "The transition across r²SCAN+rVV10's least direct gap, at Γ, is weak: its Kane energy 2|p|²/m is 0.46 eV, as a mean over polarisations. The first transition at that point whose mean Kane energy is 1 eV or more lies 0.90 eV higher.", "Some polarisation reaches 1 per μm at 1.59 eV, and at 2.37 eV all of them do, a spread of 0.78 eV. The first polarisation lies at 35° from a and the last at 16° from c, 85° apart.", "Up to 9 eV, the mean ε₂, smoothed by 0.1 eV, has peaks of 6.5 at 2.4 eV, 8.0 at 3.4 eV, 7.4 at 4.1 eV and 8.5 at 5.4 eV.", "Light of 589 nm lies above the direct gap, so the index there is the real part of a complex one, which we haven't tested and which can change fast with the wavelength. The mean index doesn't rise from 656 nm to 486, where it is 3.12 and 2.71, so it has no Abbe number.", "Sunlight (AM1.5G) offers 28.0 mA/cm² above the band gap of 1.53 eV, of which a film 500 nm thick on a mirror, with no reflection at its front, absorbs 23.6. With only the radiative loss of a perfect absorber with that gap, a film's efficiency would be 26.6%."]}, "run_times": {"this_property": ["HSE06 single point with band energies (12 atoms, 48 k-points, bands at 4 k-points): 30 s on 16 vCPUs (AMD EPYC).", "r²SCAN+rVV10 single point with independent-particle optics (12 atoms, 48 k-points, 24-point k-mesh for the optics, 155 bands, k·p interpolation between the k-points): 83 s on 4 vCPUs (AMD EPYC).", "r²SCAN+rVV10 single point with independent-particle optics (12 atoms, 48 k-points, 1 k-point for the optics, 30 empty bands): 45 s on 4 vCPUs (AMD EPYC).", "Together these used 17 vCPU-minutes."]}}